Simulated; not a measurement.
{"formula": "LiSrAs", "space_group": "Pnma", "property": "band gap", "method": {"name": "HSE06, without phonons or spin–orbit coupling, but for the values that name the coupling", "program": "dft", "known_error": "In our tests on 150 semiconductors to which it gave 1 to 4 eV, HSE06 missed the measured gap by 0.3 eV on average, and was up to about 1 eV too narrow in ionic ones."}, "notes": ["In our tests on 16 gaps under 4 eV, HSE06 with the coupling was 0.2 eV narrower than measured on average, and it can be 1 eV narrower in an ionic crystal."], "structure": {"cell": {"a": 7.632, "b": 4.512, "c": 8.086}, "sites": [["Li", "4c", 0.1533, 0.25, 0.0702], ["Sr", "4c", 0.0078, 0.25, 0.7036], ["As", "4c", 0.2764, 0.25, 0.4048]], "relaxed_in": "r²SCAN", "starting_structure": "a measured one from the Crystallography Open Database"}, "values": {"band_gap_eV": 1.72, "gap_type": "direct", "valence_top_at": "Γ", "conduction_bottom_at": "Γ", "least_direct_gap_eV": 1.72, "band_gap_with_spin_orbit_eV": 1.66}, "ground_state": {"method": "r²SCAN", "program": "dft", "energy_above_hull_meV_per_atom": 0, "band_gap_eV": 1.5, "magnetic_order": "none"}, "notes_on_the_results": {"notes": ["The gap with spin–orbit coupling is HSE06's, less the 0.06 eV that the coupling takes from the gap in r²SCAN on this structure."]}, "run_times": {"this_property": ["HSE06 single point with band energies (12 atoms, 45 k-points, bands at 3 k-points): 20 s on 16 vCPUs (AMD EPYC).", "r²SCAN+SOC single point with band energies (12 atoms, 45 k-points, with a search for the band edges over many further k-points): 8 s on 16 vCPUs (AMD EPYC).", "Together these used 7.5 vCPU-minutes.", "Of these, the runs added for a study of the band edges with spin–orbit coupling (methods run: r²SCAN+SOC) used 2.1 vCPU-minutes.", "A calculation may also rest on runs that weren't added for it."]}}